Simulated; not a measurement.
{"formula": "Y2BeO4", "space_group": "Pnma", "property": "infrared spectrum", "method": {"name": "r²SCAN, from the harmonic vibrations at Γ and the Born charges", "program": "dft", "known_error": "In our tests of r²SCAN on 200 measured infrared and Raman lines of 41 crystals, half of the frequencies were within 1.6% and nine in ten within 7%, soft ones worst, but no intensity was compared with a measurement."}, "notes": ["By symmetry, the optical modes are 14Ag + 7B1g + 14B2g + 7B3g, seen in Raman spectra alone; 13B1u + 6B2u + 13B3u, seen in infrared spectra alone; and 7Au, seen in neither.", "Only a few kinds of bond are examined in naming a mode's motion, so it may also stretch others.", "The lines are at their harmonic, transverse frequencies. Stability away from Γ wasn't calculated. Intensities are areas, averaged over directions and for a mole of the formula as it's written. A relative one has the largest as 100, and is null where symmetry forbids the line. Brackets give the direction of the field that is absorbed. Only the main shares of the kinetic energy are given.", "The remaining notes are on the crystal's structure and ground state.", "The gap in r²SCAN is typically 20 to 30% too narrow, by our tests."], "caution": "Some of these results are doubtful; see the notes after them.", "values": {"infrared_active_lines": 32, "strongest_line_cm-1": 317, "its_intensity_km_per_mol": 999, "total_intensity_km_per_mol": 5763, "highest_polar_longitudinal_frequency_cm-1": 1091, "lines": [{"frequency_cm-1": 75, "symmetry": "B3u (∥ a)", "relative_intensity": 0, "raman_active": false, "kinetic_energy": "Y 65%, O 34%"}, {"frequency_cm-1": 79, "symmetry": "B2g", "relative_intensity": null, "raman_active": true, "kinetic_energy": "Y 69%, O 30%"}, {"frequency_cm-1": 87, "symmetry": "B1g", "relative_intensity": null, "raman_active": true, "kinetic_energy": "Y 80%, O 20%"}, {"frequency_cm-1": 90, "symmetry": "Au", "relative_intensity": null, "raman_active": false, "kinetic_energy": "Y 83%, O 17%"}, {"frequency_cm-1": 98, "symmetry": "Ag", "relative_intensity": null, "raman_active": true, "kinetic_energy": "Y 76%, O 24%"}, {"frequency_cm-1": 106, "symmetry": "Au", "relative_intensity": null, "raman_active": false, "kinetic_energy": "Y 82%, O 17%"}, {"frequency_cm-1": 108, "symmetry": "B3g", "relative_intensity": null, "raman_active": true, "kinetic_energy": "Y 84%, O 16%"}, {"frequency_cm-1": 115, "symmetry": "Ag", "relative_intensity": null, "raman_active": true, "kinetic_energy": "Y 92%"}, {"frequency_cm-1": 128, "symmetry": "B1u (∥ c)", "relative_intensity": 6, "raman_active": false, "kinetic_energy": "Y 76%, O 23%"}, {"frequency_cm-1": 134, "symmetry": "B3u (∥ a)", "relative_intensity": 0, "raman_active": false, "kinetic_energy": "O 56%, Y 42%"}, {"frequency_cm-1": 137, "symmetry": "B2u (∥ b)", "relative_intensity": 0, "raman_active": false, "kinetic_energy": "Y 93%"}, {"frequency_cm-1": 141, "symmetry": "Ag", "relative_intensity": null, "raman_active": true, "kinetic_energy": "Y 68%, O 25%"}, {"frequency_cm-1": 148, "symmetry": "B1u (∥ c)", "relative_intensity": 21, "raman_active": false, "kinetic_energy": "O 50%, Y 48%"}, {"frequency_cm-1": 148, "symmetry": "B3g", "relative_intensity": null, "raman_active": true, "kinetic_energy": "Y 88%"}, {"frequency_cm-1": 156, "symmetry": "B1g", "relative_intensity": null, "raman_active": true, "kinetic_energy": "Y 93%"}, {"frequency_cm-1": 168, "symmetry": "B2g", "relative_intensity": null, "raman_active": true, "kinetic_energy": "Y 90%"}, {"frequency_cm-1": 180, "symmetry": "B3u (∥ a)", "relative_intensity": 0, "raman_active": false, "kinetic_energy": "Y 90%"}, {"frequency_cm-1": 202, "symmetry": "B1u (∥ c)", "relative_intensity": 7, "raman_active": false, "kinetic_energy": "Y 73%, O 27%"}, {"frequency_cm-1": 211, "symmetry": "B2g", "relative_intensity": null, "raman_active": true, "kinetic_energy": "Y 88%"}, {"frequency_cm-1": 212, "symmetry": "Ag", "relative_intensity": null, "raman_active": true, "kinetic_energy": "O 72%, Y 21%", "motion": "shifts BeO₃ groups"}, {"frequency_cm-1": 233, "symmetry": "B2g", "relative_intensity": null, "raman_active": true, "kinetic_energy": "Y 76%, O 20%"}, {"frequency_cm-1": 237, "symmetry": "B1u (∥ c)", "relative_intensity": 4, "raman_active": false, "kinetic_energy": "Y 79%, O 19%"}, {"frequency_cm-1": 238, "symmetry": "B2u (∥ b)", "relative_intensity": 67, "raman_active": false, "kinetic_energy": "O 64%, Y 22%", "motion": "shifts BeO₃ groups"}, {"frequency_cm-1": 241, "symmetry": "B3g", "relative_intensity": null, "raman_active": true, "kinetic_energy": "O 73%", "motion": "shifts BeO₃ groups"}, {"frequency_cm-1": 256, "symmetry": "Au", "relative_intensity": null, "raman_active": false, "kinetic_energy": "O 85%", "motion": "turns BeO₃ groups"}, {"frequency_cm-1": 257, "symmetry": "B1g", "relative_intensity": null, "raman_active": true, "kinetic_energy": "O 84%, Y 16%", "motion": "turns BeO₃ groups"}, {"frequency_cm-1": 278, "symmetry": "B3u (∥ a)", "relative_intensity": 1, "raman_active": false, "kinetic_energy": "Y 80%, O 20%"}, {"frequency_cm-1": 285, "symmetry": "B2g", "relative_intensity": null, "raman_active": true, "kinetic_energy": "O 55%, Y 42%"}, {"frequency_cm-1": 286, "symmetry": "B1g", "relative_intensity": null, "raman_active": true, "kinetic_energy": "O 68%, Be 25%", "motion": "shifts BeO₃ groups"}, {"frequency_cm-1": 290, "symmetry": "Ag", "relative_intensity": null, "raman_active": true, "kinetic_energy": "Y 50%, O 46%"}, {"frequency_cm-1": 291, "symmetry": "Au", "relative_intensity": null, "raman_active": false, "kinetic_energy": "O 82%", "motion": "turns BeO₃ groups"}, {"frequency_cm-1": 303, "symmetry": "B3g", "relative_intensity": null, "raman_active": true, "kinetic_energy": "O 86%", "motion": "turns BeO₃ groups"}, {"frequency_cm-1": 306, "symmetry": "B2u (∥ b)", "relative_intensity": 8, "raman_active": false, "kinetic_energy": "O 90%", "motion": "turns BeO₃ groups"}, {"frequency_cm-1": 311, "symmetry": "Ag", "relative_intensity": null, "raman_active": true, "kinetic_energy": "Y 55%, O 41%", "motion": "stretches Y–O"}, {"frequency_cm-1": 315, "symmetry": "Au", "relative_intensity": null, "raman_active": false, "kinetic_energy": "O 74%, Be 22%", "motion": "shifts BeO₃ groups"}, {"frequency_cm-1": 317, "symmetry": "B3u (∥ a)", "relative_intensity": 100, "raman_active": false, "kinetic_energy": "O 61%, Y 31%", "motion": "shifts BeO₃ groups"}, {"frequency_cm-1": 326, "symmetry": "B1u (∥ c)", "relative_intensity": 2, "raman_active": false, "kinetic_energy": "O 74%, Y 17%", "motion": "shifts BeO₃ groups"}, {"frequency_cm-1": 334, "symmetry": "B2u (∥ b)", "relative_intensity": 9, "raman_active": false, "kinetic_energy": "O 97%", "motion": "turns BeO₃ groups"}, {"frequency_cm-1": 335, "symmetry": "B3g", "relative_intensity": null, "raman_active": true, "kinetic_energy": "O 91%", "motion": "turns BeO₃ groups"}, {"frequency_cm-1": 340, "symmetry": "B1g", "relative_intensity": null, "raman_active": true, "kinetic_energy": "O 98%", "motion": "turns BeO₃ groups"}, {"frequency_cm-1": 345, "symmetry": "Ag", "relative_intensity": null, "raman_active": true, "kinetic_energy": "O 74%, Y 22%", "motion": "stretches Y–O"}, {"frequency_cm-1": 354, "symmetry": "B1u (∥ c)", "relative_intensity": 43, "raman_active": false, "kinetic_energy": "O 80%", "motion": "stretches Y–O"}, {"frequency_cm-1": 369, "symmetry": "B2g", "relative_intensity": null, "raman_active": true, "kinetic_energy": "O 83%"}, {"frequency_cm-1": 380, "symmetry": "Ag", "relative_intensity": null, "raman_active": true, "kinetic_energy": "O 91%", "motion": "stretches Y–O"}, {"frequency_cm-1": 382, "symmetry": "B3u (∥ a)", "relative_intensity": 0, "raman_active": false, "kinetic_energy": "O 91%", "motion": "stretches Y–O"}, {"frequency_cm-1": 394, "symmetry": "B2u (∥ b)", "relative_intensity": 32, "raman_active": false, "kinetic_energy": "O 91%", "motion": "stretches Y–O"}, {"frequency_cm-1": 397, "symmetry": "Au", "relative_intensity": null, "raman_active": false, "kinetic_energy": "O 95%", "motion": "stretches Y–O"}, {"frequency_cm-1": 402, "symmetry": "B2g", "relative_intensity": null, "raman_active": true, "kinetic_energy": "O 85%", "motion": "stretches Y–O"}, {"frequency_cm-1": 403, "symmetry": "B2g", "relative_intensity": null, "raman_active": true, "kinetic_energy": "O 74%, Be 21%", "motion": "shifts BeO₃ groups"}, {"frequency_cm-1": 419, "symmetry": "B3u (∥ a)", "relative_intensity": 13, "raman_active": false, "kinetic_energy": "O 85%", "motion": "stretches Y–O"}, {"frequency_cm-1": 423, "symmetry": "B1u (∥ c)", "relative_intensity": 18, "raman_active": false, "kinetic_energy": "O 89%", "motion": "stretches Y–O"}, {"frequency_cm-1": 429, "symmetry": "B1g", "relative_intensity": null, "raman_active": true, "kinetic_energy": "O 97%", "motion": "stretches Y–O"}, {"frequency_cm-1": 430, "symmetry": "B3g", "relative_intensity": null, "raman_active": true, "kinetic_energy": "O 97%", "motion": "stretches Y–O"}, {"frequency_cm-1": 464, "symmetry": "B3u (∥ a)", "relative_intensity": 5, "raman_active": false, "kinetic_energy": "O 83%", "motion": "stretches Y–O"}, {"frequency_cm-1": 486, "symmetry": "B2g", "relative_intensity": null, "raman_active": true, "kinetic_energy": "O 91%", "motion": "bends BeO₃ groups"}, {"frequency_cm-1": 495, "symmetry": "Ag", "relative_intensity": null, "raman_active": true, "kinetic_energy": "O 93%", "motion": "bends BeO₃ groups"}, {"frequency_cm-1": 504, "symmetry": "B3u (∥ a)", "relative_intensity": 0, "raman_active": false, "kinetic_energy": "O 97%", "motion": "stretches Y–O"}, {"frequency_cm-1": 506, "symmetry": "B1u (∥ c)", "relative_intensity": 13, "raman_active": false, "kinetic_energy": "O 80%", "motion": "stretches Y–O"}, {"frequency_cm-1": 519, "symmetry": "B1u (∥ c)", "relative_intensity": 2, "raman_active": false, "kinetic_energy": "O 93%", "motion": "bends BeO₃ groups"}, {"frequency_cm-1": 525, "symmetry": "Ag", "relative_intensity": null, "raman_active": true, "kinetic_energy": "O 92%", "motion": "bends BeO₃ groups"}, {"frequency_cm-1": 526, "symmetry": "B2u (∥ b)", "relative_intensity": 38, "raman_active": false, "kinetic_energy": "Be 75%, O 24%", "motion": "bends BeO₃ groups"}, {"frequency_cm-1": 528, "symmetry": "B3g", "relative_intensity": null, "raman_active": true, "kinetic_energy": "Be 73%, O 27%", "motion": "bends BeO₃ groups"}, {"frequency_cm-1": 528, "symmetry": "B1g", "relative_intensity": null, "raman_active": true, "kinetic_energy": "Be 73%, O 27%", "motion": "bends BeO₃ groups"}, {"frequency_cm-1": 530, "symmetry": "Au", "relative_intensity": null, "raman_active": false, "kinetic_energy": "Be 71%, O 29%", "motion": "bends BeO₃ groups"}, {"frequency_cm-1": 537, "symmetry": "B2g", "relative_intensity": null, "raman_active": true, "kinetic_energy": "O 94%", "motion": "stretches Y–O"}, {"frequency_cm-1": 565, "symmetry": "B1u (∥ c)", "relative_intensity": 1, "raman_active": false, "kinetic_energy": "O 90%", "motion": "bends BeO₃ groups"}, {"frequency_cm-1": 570, "symmetry": "B3u (∥ a)", "relative_intensity": 0, "raman_active": false, "kinetic_energy": "O 94%", "motion": "bends BeO₃ groups"}, {"frequency_cm-1": 586, "symmetry": "B2g", "relative_intensity": null, "raman_active": true, "kinetic_energy": "O 91%", "motion": "stretches Y–O"}, {"frequency_cm-1": 592, "symmetry": "Ag", "relative_intensity": null, "raman_active": true, "kinetic_energy": "O 94%", "motion": "stretches Y–O"}, {"frequency_cm-1": 719, "symmetry": "B2g", "relative_intensity": null, "raman_active": true, "kinetic_energy": "O 97%", "motion": "stretches Be–O symmetrically"}, {"frequency_cm-1": 721, "symmetry": "B1u (∥ c)", "relative_intensity": 0, "raman_active": false, "kinetic_energy": "O 97%", "motion": "stretches Be–O symmetrically"}, {"frequency_cm-1": 729, "symmetry": "Ag", "relative_intensity": null, "raman_active": true, "kinetic_energy": "O 100%", "motion": "stretches Be–O symmetrically"}, {"frequency_cm-1": 733, "symmetry": "B3u (∥ a)", "relative_intensity": 0, "raman_active": false, "kinetic_energy": "O 99%", "motion": "stretches Be–O symmetrically"}, {"frequency_cm-1": 887, "symmetry": "B3u (∥ a)", "relative_intensity": 89, "raman_active": false, "kinetic_energy": "Be 78%, O 22%", "motion": "stretches Be–O antisymmetrically"}, {"frequency_cm-1": 902, "symmetry": "Ag", "relative_intensity": null, "raman_active": true, "kinetic_energy": "Be 78%, O 21%", "motion": "stretches Be–O antisymmetrically"}, {"frequency_cm-1": 963, "symmetry": "B1u (∥ c)", "relative_intensity": 26, "raman_active": false, "kinetic_energy": "Be 70%, O 29%", "motion": "stretches Be–O antisymmetrically"}, {"frequency_cm-1": 979, "symmetry": "B2g", "relative_intensity": null, "raman_active": true, "kinetic_energy": "Be 69%, O 30%", "motion": "stretches Be–O antisymmetrically"}, {"frequency_cm-1": 1002, "symmetry": "B1u (∥ c)", "relative_intensity": 64, "raman_active": false, "kinetic_energy": "Be 77%, O 22%", "motion": "stretches Be–O antisymmetrically"}, {"frequency_cm-1": 1002, "symmetry": "Ag", "relative_intensity": null, "raman_active": true, "kinetic_energy": "Be 79%, O 21%", "motion": "stretches Be–O antisymmetrically"}, {"frequency_cm-1": 1056, "symmetry": "B2g", "relative_intensity": null, "raman_active": true, "kinetic_energy": "Be 74%, O 25%", "motion": "stretches Be–O antisymmetrically"}, {"frequency_cm-1": 1083, "symmetry": "B3u (∥ a)", "relative_intensity": 6, "raman_active": false, "kinetic_energy": "Be 73%, O 26%", "motion": "stretches Be–O antisymmetrically"}]}, "structure": {"cell": {"a": 10.402, "b": 3.535, "c": 9.884}, "sites": [["Y", "4c", 0.0902, 0.25, 0.1769], ["Y", "4c", 0.1165, 0.25, 0.5887], ["Be", "4c", 0.1951, 0.25, 0.8741], ["O", "4c", 0.0142, 0.25, 0.3853], ["O", "4c", 0.0467, 0.25, 0.8511], ["O", "4c", 0.2502, 0.25, 0.0176], ["O", "4c", 0.279, 0.25, 0.7446]], "relaxed_in": "r²SCAN", "starting_structure": "a measured one from the Crystallography Open Database"}, "ground_state": {"method": "r²SCAN", "program": "dft", "energy_above_hull_meV_per_atom": 29, "magnetic_order": "none"}, "notes_on_the_results": {"notes": ["The second strongest line, at 887 cm⁻¹, is 89% as strong as the strongest, so a small error could make them change places.", "The Born charges, as means over directions and each element's atoms, are 3.67 for Y, 1.69 for Be and −2.26 for O. A line's dipole needn't follow from the mean Born charges, since their principal values run from 0.75 to 2.33 for Be and from −2.76 to −1.87 for O."]}, "run_times": {"this_property": ["r²SCAN DFPT Γ-point phonons, permittivity and Born charges with their ground state (28 atoms, 32 k-points, further k-points of its own for the field's response): 67 s on 16 vCPUs (Intel Xeon)."]}}